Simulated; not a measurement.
{"formula": "C16H16BClFeO3", "space_group": "P-1", "property": "refractive index and optical absorption", "method": {"name": "r²SCAN+rVV10 by independent particles, moved to HSE06's gap, without excitons, local fields, phonons or spin–orbit coupling", "program": "dft"}, "notes": ["The onsets rest on HSE06's gap, which is too narrow in such crystals, and leave out excitons, which lower a real edge and so take back much of that error, or reverse it. In our two tests, that gap lay 0.3 and 0.4 eV above the measured edge of absorption.", "Coordinates of k are in the reciprocal axes of the conventional cell.", "The remaining notes are on the crystal's structure and ground state.", "In a crystal of molecules, the gap in r²SCAN+rVV10 was typically 35 to 45% narrower than by G₀W₀ in our tests."], "caution": "Some of these results are doubtful; see the notes after them.", "structure": {"cell": {"a": 7.696, "b": 7.986, "c": 13.234, "alpha": 81.19, "beta": 80.35, "gamma": 75.09}, "sites": [["Fe", "2i", 0.2314, 0.4749, 0.1764], ["H", "2i", 0.0054, 0.8873, 0.9221], ["H", "2i", 0.0053, 0.7743, 0.5499], ["H", "2i", 0.052, 0.7639, 0.2876], ["H", "2i", 0.1961, 0.9547, 0.9452], ["H", "2i", 0.1701, 0.844, 0.4554], ["H", "2i", 0.2158, 0.7375, 0.9226], ["H", "2i", 0.161, 0.4514, 0.397], ["H", "2i", 0.2304, 0.6474, 0.5376], ["H", "2i", 0.3135, 0.1331, 0.8056], ["H", "2i", 0.3066, 0.0553, 0.4933], ["H", "2i", 0.3145, 0.3845, 0.6396], ["H", "2i", 0.322, 0.8081, 0.1348], ["H", "2i", 0.4177, 0.2922, 0.5239], ["H", "2i", 0.4055, 0.4781, 0.8519], ["H", "2i", 0.4678, 0.754, 0.3664], ["H", "2i", 0.5057, 0.7022, 0.6923], ["B", "2i", 0.1096, 0.288, 0.2365], ["C", "2i", 0.0435, 0.5701, 0.1145], ["C", "2i", 0.1514, 0.8741, 0.9003], ["C", "2i", 0.1527, 0.8387, 0.7149], ["C", "2i", 0.1473, 0.7813, 0.5339], ["C", "2i", 0.1963, 0.926, 0.7872], ["C", "2i", 0.1924, 0.8809, 0.6091], ["C", "2i", 0.1811, 0.6719, 0.2728], ["C", "2i", 0.2379, 0.5058, 0.3297], ["C", "2i", 0.2792, 0.0633, 0.7504], ["C", "2i", 0.2753, 0.0198, 0.5757], ["C", "2i", 0.3174, 0.1137, 0.6449], ["C", "2i", 0.3239, 0.6959, 0.1918], ["C", "2i", 0.3433, 0.3354, 0.0853], ["C", "2i", 0.3998, 0.267, 0.608], ["C", "2i", 0.4151, 0.4261, 0.2839], ["C", "2i", 0.4674, 0.5446, 0.1989], ["O", "2i", 0.0723, 0.6999, 0.7518], ["O", "2i", 0.0858, 0.3658, 0.9234], ["O", "2i", 0.4212, 0.238, 0.0279], ["Cl", "2i", 0.2467, 0.0773, 0.2825]], "relaxed_in": "r²SCAN+rVV10", "starting_structure": "a measured one from the Crystallography Open Database"}, "values": {"refractive_index_at_long_wavelengths": 1.75, "electronic_permittivity": 3.05, "refractive_index_at_589_nm": 1.78, "refractive_index_at_589_nm_by_polarisation": {"at 35° from a": 1.71, "at 47° from c": 1.77, "at 43° from b": 1.86}, "birefringence_at_long_wavelengths": 0.122, "birefringence_at_589_nm": 0.142, "abbe_number": 30, "onset_of_direct_absorption_at_1_per_μm_eV": 5.03, "onset_above_band_gap_eV": 0.02, "onset_of_direct_absorption_at_10_per_μm_eV": 5.26, "direct_absorption_at_589_nm_per_μm": 0, "efficiency_of_an_ideal_solar_cell_0.5_μm_thick_by_direct_absorption_percent": 0.0}, "ground_state": {"method": "r²SCAN+rVV10", "program": "dft", "energy_above_hull_meV_per_atom": 223, "magnetic_order": "none"}, "notes_on_the_results": {"notes": ["The shift to HSE06's gap, of 1.21 eV, is probably set by d or f levels. It would then be false for the other transitions, and this spectrum far from the real one.", "Every transition is moved up by 1.21 eV, which makes the least direct gap 5.02 eV, as in HSE06. That is also its band gap, to within 0.02 eV.", "The transition across r²SCAN+rVV10's least direct gap, at the zone-boundary point k = (0.5, 0.5, 0), is weak: its Kane energy 2|p|²/m is 0.04 eV, as a mean over polarisations. Several states lie at each end, and the Kane energy is summed over those at one end. The first transition at that point whose mean Kane energy is 1 eV or more lies 0.45 eV higher.", "Some polarisation reaches 1 per μm at 5.02 eV, and at 5.28 eV all of them do, a spread of 0.26 eV. The first polarisation lies at 31° from c and the last at 38° from a, 64° apart.", "Up to 12 eV, the mean ε₂, smoothed by 0.1 eV, has 5 peaks, of which the lowest in energy and the most prominent are 1.9 at 5.4 eV, 4.8 at 6.4 eV, 2.6 at 7.3 eV and 2.5 at 8.8 eV.", "If this gap lies between the filled and the empty d levels of Fe, HSE06 may overstate it, since in pyrite it sets such levels over 1 eV farther apart than GW does (Zhang and Jiang, 2021, Front. Chem. 9, 747972). The onsets would then be too high, and the index too low.", "The remaining notes are on the crystal's structure and ground state.", "Its volume ends 7% smaller than in the measured structure from which it began. The calculation leaves out thermal and zero-point expansion."], "on_the_method": {"known_error": "In our test on pyrite, in which so large a shift was set by d levels, this method put the edge of absorption over 1 eV too high."}}, "run_times": {"this_property": ["HSE06 single point with band energies (76 atoms, 8 k-points, bands at 4 k-points): 49 s on 32 vCPUs (Intel Xeon).", "r²SCAN+rVV10 single point with independent-particle optics (76 atoms, 24 k-points, 12-point k-mesh for the optics, 319 bands, k·p interpolation between the k-points): 50 s on 16 vCPUs (AMD EPYC).", "r²SCAN+rVV10 single point with independent-particle optics (76 atoms, 24 k-points, 1 k-point for the optics, 125 empty bands): 37 s on 16 vCPUs (AMD EPYC).", "Together these used 49 vCPU-minutes."]}}